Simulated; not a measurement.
{"formula": "VMnAs", "space_group": "P4/nmm", "property": "orbital make-up of the electronic states", "method": {"name": "r²SCAN, with Löwdin's projections of the states", "program": "our DFT code", "known_error": "In our tests on 61 crystals, our DFT code and VASP agreed within 0.05 eV on a centre and 1 point on a share nine times in ten, but another choice of orbitals often changes a share by 10 to 60% of itself, and typically moves a centre by 0.1 eV, or by 0.3 for an early metal's d and 0.7 for a metal's p."}, "notes": ["Our DFT code projects the states on free atoms' orbitals, made orthogonal by Löwdin's method, and our own script averages over energy, so counts and shares are approximate.", "A shell's centre is the mean energy of the middle 80% of its filled states, over all its element's atoms, and its marks are the means around their 10% and 90% points. Its count includes its share of the bonds, so a formally empty shell has one too.", "Energies are from the Fermi level, and states are counted down to −12 eV, or −17 for V 3d, As 4s and As 4p. A shell may have gaps between its marks, so its centre is a mean and needn't be a level. Weight in a distant band can pull a mark far out, and the centre too.", "Densities of states are of both spins, and are converged to about 5%, except beside narrow peaks and in dips. Those at the Fermi level are averaged over about 0.1 eV, so beside a steep edge they take in its tail.", "The rest of the states lies in shells that aren't named, such as most elements' outer s, or in no orbital, as between the atoms. Most metals' empty p shells aren't projected on, so their neighbours' counts and shares take in part of that weight.", "The remaining notes are on the crystal's structure and ground state.", "r²SCAN can give a metal moments that are too large, or that the real one lacks, and can choose the wrong order.", "r²SCAN's large moments on Mn made several metals' volumes over 5% too large in our tests."], "caution": "The crystal's structure or ground state is in some doubt; see the notes after the results.", "structure": {"origin_choice": 2, "cell": {"a": 3.723, "c": 6.461}, "sites": [["V", "2a", 0.75, 0.25, 0], ["Mn", "2c", 0.25, 0.25, 0.3411], ["As", "2c", 0.25, 0.25, 0.7308]], "relaxed_in": "r²SCAN", "starting_structure": "a measured one from the Crystallography Open Database"}, "values": {"filled_shells": {"V 3d": {"electrons_per_atom": 4.1, "centre_eV": -2.12, "lower_mark_eV": -5.1, "upper_mark_eV": -0.7}, "Mn 3d": {"electrons_per_atom": 5.6, "centre_eV": -3.45, "lower_mark_eV": -5.1, "upper_mark_eV": -1.4}, "As 4s": {"electrons_per_atom": 1.6, "centre_eV": -12.58, "lower_mark_eV": -13.3, "upper_mark_eV": -9.1}, "As 4p": {"electrons_per_atom": 4.1, "centre_eV": -4.75, "lower_mark_eV": -6.6, "upper_mark_eV": -2.1}}, "states_at_the_fermi_level_per_eV_per_atom": 0.4, "mean_states_per_eV_per_atom_in_ranges_from_the_fermi_level": {"−1.5 to 0 eV": 0.54, "−0.3 to 0 eV": 0.33, "0 to 0.3 eV": 0.65, "0 to 1.5 eV": 1.03}, "shares_at_the_fermi_level_percent": {"V 3d": 56, "Mn 3d": 31, "As 4p": 5, "the rest": 7}, "states_at_the_fermi_level_per_eV_per_atom_of_its_element": {"V 3d": 0.66, "Mn 3d": 0.37, "As 4s": 0.003, "As 4p": 0.059}}, "ground_state": {"method": "r²SCAN", "program": "our DFT code", "energy_above_hull_meV_per_atom": 0, "magnetic_order": "antiferromagnetic"}, "notes_on_the_results": {"notes": ["Within 1.5 eV of the Fermi level the density of states, per eV and atom and averaged over about 0.1 eV, is highest (1.77) at +1.25 eV. Within 1.5 eV of the Fermi level it is lowest (0.25) at −0.60 eV.", "The remaining notes are on the crystal's structure and ground state.", "Learned potentials relaxed some other structures of this formula and put them higher, and DFT didn't calculate them, so one may still be lower."]}, "run_times": {"this_property": ["Our DFT code, r²SCAN single point with density of states (6 atoms, 600 k-points, 3,240-point k-mesh for the density of states, spin-polarised): 22 s on 16 vCPUs (AMD EPYC)."]}}